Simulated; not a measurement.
{"formula": "LaY4S6", "space_group": "Cmcm", "property": "relaxed structure and formation energy", "method": {"name": "r²SCAN", "program": "dft", "known_error": "On compounds other than oxides and halides in our tests, it missed measured formation enthalpies by 0.06 eV per atom and volumes by 1.6% on average. Its competing phases and elements may have used any of our builds. Put on one zero, their energies agreed within 0.13 meV per atom in nine of ten, but about one magnetic run in fifty ended in another state."}, "notes": ["A learned potential took the relaxation's first steps, and DFT finished it. No distortion of lower symmetry was looked for, except any that an order of spins or orbitals brings, so the crystal may be unstable against one.", "The hull is built from a list of measured and predicted phases of these elements, in the same method. Most of those were relaxed by a learned potential and then loosely by DFT, which in a few left the potential's cell as it was.", "In our tests the cohesive energies of 22 transition metals missed by 0.4 eV per atom on average, and a compound carries its elements' errors in proportion.", "The states at the Fermi level are averaged over about 0.1 eV.", "A label such as Y1 counts that element's sites, in the structure's order.", "The formation energy is relative to double hcp La, hcp Y (ferromagnetic in r²SCAN, unlike the real metal; the moments lower that metal by about 40 meV per Y atom) and orthorhombic S₈.", "Our list of phases has no other structure of this formula, so none was compared."], "values": {"formation_energy_eV_per_atom": -2.38, "energy_above_hull_meV_per_atom": 14, "cohesive_energy_eV_per_atom": 5.85, "band_gap_eV": 0.0, "states_at_fermi_level_per_eV_per_atom": 0.31, "unenhanced_sommerfeld_coefficient_mJ_per_K2_per_mol_of_atoms": 0.73, "density_g_per_cm3": 4.54, "volume_Å3_per_atom": 22.83, "magnetic_order": "none", "dimensions_of_bonding": 3, "is_polar": false, "nearest_neighbours_Å": {"Y–S": 2.72, "La–S": 2.87}, "neighbours": {"La": "8 S (2 at 2.87, 4 at 2.97 and 2 at 3.52 Å)", "Y1 and Y2": "6 S at 2.72 to 2.82 Å [YS₆ octahedron, angles 87 to 94°]", "S1": "6 Y at 2.78 Å", "S2": "2 Y at 2.72 Å and 2 La at 2.87 Å", "S3": "5 Y (2 at 2.74, 2 at 2.76 and 1 at 2.82 Å) and 1 La at 3.52 Å", "S4": "3 Y at 2.75 Å and 2 La at 2.97 Å"}, "shortest_distances_of_other_pairs_Å": {"Y–Y": 3.81, "La–La": 3.91}, "lowest_mixture_of_other_formulas": [{"formula": "Y5S6", "space_group": "C2/m", "share_of_atoms": 0.742, "formation_energy_eV_per_atom": -2.368, "structure_is_from": "Alexandria"}, {"formula": "La10Y9S27", "space_group": "C2/m", "share_of_atoms": 0.135, "formation_energy_eV_per_atom": -2.5, "structure_is_by_analogy": true}, {"formula": "LaS", "space_group": "Fm-3m", "share_of_atoms": 0.123, "formation_energy_eV_per_atom": -2.435, "structure_is_from": "the Materials Project"}], "energy_above_that_mixture_meV_per_atom": 14}, "structure": {"cell": {"a": 3.914, "b": 12.897, "c": 19.899}, "sites": [["La", "4c", 0, 0.1563, 0.25], ["Y", "8f", 0, 0.0927, 0.6261], ["Y", "8f", 0, 0.3604, 0.5401], ["S", "4a", 0, 0, 0], ["S", "4c", 0, 0.8187, 0.25], ["S", "8f", 0, 0.2684, 0.0885], ["S", "8f", 0, 0.4544, 0.664]], "relaxed_in": "r²SCAN", "before_relaxation": {"source": "a calculated one from the Alexandria database", "space_group": "Cmcm", "cell": {"a": 3.918, "b": 12.94, "c": 19.918}, "sites": [["La", "4c", 0, 0.1557, 0.25], ["Y", "8f", 0, 0.093, 0.626], ["Y", "8f", 0, 0.3609, 0.5398], ["S", "4a", 0, 0, 0], ["S", "4c", 0, 0.817, 0.25], ["S", "8f", 0, 0.2678, 0.0891], ["S", "8f", 0, 0.4545, 0.6645]]}}, "notes_on_the_results": {"notes": ["Through its 8 S, La shares faces with 2 La, edges with 10 Y, and corners with 6 Y. Through its 6 S, Y1 shares edges with 3 La and 7 Y, and corners with 2 La and 4 Y (Y–S–Y 130 to 180°). Through its 6 S, Y2 shares edges with 2 La and 10 Y, and corners with 1 La and 4 Y (Y–S–Y 175 to 180°).", "The relaxed crystal is itself among the listed phases, one from Alexandria.", "No lower state came from starting with parallel spins."]}, "run_times": {"relaxation_and_ground_state": ["The learned potential PET-MAD, first guess at the structure, which DFT may not use (22 atoms): 18 s on 4 vCPUs (AMD EPYC).", "r²SCAN single point (22 atoms, 24 k-points, spin-polarised): 24 s on 4 vCPUs (AMD EPYC).", "r²SCAN single point, 4 runs (22 atoms): from 11 s (96 k-points, light settings) to 16 s (96 k-points, spin-polarised, light settings) on 16 vCPUs (AMD EPYC), summing to 59 s.", "r²SCAN relaxation (22 atoms, 80 k-points, 5 steps): 22 s on 16 vCPUs (AMD EPYC).", "r²SCAN single point with band energies (22 atoms, 80 k-points, bands at 112 k-points): 29 s on 16 vCPUs (AMD EPYC).", "Together these used 32 vCPU-minutes."]}}